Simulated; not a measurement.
{"formula": "Na2Ag3F8", "space_group": "P-1", "property": "refractive index and optical absorption", "method": {"name": "r²SCAN by independent particles, moved to HSE06's gap, without excitons, local fields, phonons or spin–orbit coupling", "program": "dft", "known_error": "We have no test on magnets, and in our tests on 54 other crystals with direct gaps over 1.2 eV, it missed the refractive index measured below the gap by 3% on average."}, "notes": ["The onsets share the error of HSE06's gap. We have no test on such magnets, and in our tests on 44 magnetic insulators of 3d metals HSE06 missed the measured gap by 0.7 eV on average.", "The remaining notes are on the crystal's structure and ground state.", "r²SCAN can choose the wrong magnetic order, or give one to a crystal that really has none."], "caution": "Some of these results are doubtful; see the notes after them.", "structure": {"cell": {"a": 5.767, "b": 6.497, "c": 6.509, "alpha": 61.89, "beta": 69.58, "gamma": 72.89}, "sites": [["Na", "2i", 0.1435, 0.3024, 0.2676], ["Ag", "1a", 0, 0, 0], ["Ag", "2i", 0.4718, 0.7557, 0.2706], ["F", "2i", 0.0664, 0.8993, 0.3354], ["F", "2i", 0.1094, 0.3274, 0.8972], ["F", "2i", 0.3915, 0.4322, 0.3698], ["F", "2i", 0.4698, 0.9076, 0.8413]], "relaxed_in": "r²SCAN", "starting_structure": "a calculated one from the Alexandria database"}, "values": {"refractive_index_at_long_wavelengths": 1.62, "electronic_permittivity": 2.63, "refractive_index_at_589_nm": 1.69, "refractive_index_at_589_nm_by_polarisation": {"at 42° from c": 1.57, "at 34° from a": 1.68, "at 24° from b": 1.8}, "birefringence_at_long_wavelengths": 0.191, "birefringence_at_589_nm": 0.224, "abbe_number": 8.9, "onset_of_direct_absorption_at_1_per_μm_eV": 2.8, "onset_above_band_gap_eV": 0.08, "onset_of_direct_absorption_at_10_per_μm_eV": 3.03, "direct_absorption_at_589_nm_per_μm": 0, "efficiency_of_an_ideal_solar_cell_0.5_μm_thick_by_direct_absorption_percent": 6.5}, "ground_state": {"method": "r²SCAN", "program": "dft", "energy_above_hull_meV_per_atom": 57, "magnetic_order": "antiferromagnetic", "kind_of_order_is_decided_in_this_method": false}, "notes_on_the_results": {"notes": ["Every transition is moved up by 1.74 eV, which makes the least direct gap 2.78 eV, as in HSE06. The band gap in HSE06 is 2.72 eV, and without phonons nothing is absorbed between the two.", "The transition across r²SCAN's least direct gap is forbidden or nearly so: its Kane energy 2|p|²/m is under 0.01 eV. No transition at that point up to 3.0 eV higher has a mean Kane energy of 1 eV.", "Some polarisation reaches 1 per μm at 2.78 eV, and at 2.93 eV all of them do, a spread of 0.14 eV. The first polarisation lies at 25° from a and the last at 35° from c, 89° apart.", "Up to 10 eV, the mean ε₂, smoothed by 0.1 eV, has peaks of 1.2 at 3.1 eV and 3.6 at 5.6 eV.", "Sunlight (AM1.5G) offers 3.8 mA/cm² above the band gap of 2.72 eV, of which a film 500 nm thick on a mirror, with no reflection at its front, absorbs 2.9 by direct transitions. With only the radiative loss of a perfect absorber with that gap, a film's efficiency would be 6.5%. That is as uncertain as the absorption near the edge.", "The shift exceeds the gap that it corrects, so the strength of the absorption near the edge is uncertain. Where that absorption is strong, the index is uncertain too, even at long wavelengths. In a magnet one shift for all transitions is crude, and those within an ion's own shell, which colour many such crystals, are missing.", "The remaining notes are on the crystal's structure and ground state.", "The crystal's relaxation began in space group C2/m with 13 atoms in the primitive cell, and didn't keep that symmetry.", "The magnetic order is undecided, since the lowest states are too close to rank with confidence.", "The gap depends on the order: in r²SCAN and on the same k-points, another state, with a net moment of 3.0 μB per formula unit, has a gap that is 0.13 eV narrower.", "Without a U, the gap in r²SCAN of a compound with moments on an open d shell can be several times too narrow."]}, "run_times": {"this_property": ["HSE06 single point with band energies (26 atoms, 24 k-points, bands at 5 k-points, spin-polarised): 52 s on 16 vCPUs (AMD EPYC).", "r²SCAN single point with independent-particle optics (26 atoms, 256 k-points, 64-point k-mesh for the optics, 214 bands, k·p interpolation between the k-points, spin-polarised): 3.8 min on 16 vCPUs (Intel Xeon).", "r²SCAN single point with independent-particle optics (26 atoms, 256 k-points, 1 k-point for the optics, 35 empty bands, spin-polarised): 1.8 min on 16 vCPUs (Intel Xeon).", "Together these used 1.7 vCPU-hours."]}}